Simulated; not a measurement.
{"material": "amorphous SiO₂/largely crystalline HfO₂ with an oxide layer of 75% Sr and 25% Mo", "family": "dipole layers between amorphous silica and largely crystalline hafnia", "design": {"dopant": "Sr", "codopant": "Mo", "share": 25}, "added_cations_1e14_per_cm2": {"Mo": 1.81, "Sr": 5.44}, "method": "Learned potentials made this structure. NEP89 quenched the two films, and PET-MAD relaxed them, and then, with every mass set to 25 u, melted the middle of the stack at 5000 K, held it at 3200 K for 4.5 ps, cooled it to 1400 K in 9 ps and then to 100 K, and relaxed it. r²SCAN at 500 eV (PAW, Γ point, dipole correction) then relaxed it for up to 12 steps, towards 0.12 eV/Å. Atoms tagged 0 stayed where the potentials put them, and those tagged 2 moved as one body. The undoped stacks' and crystalline oxides' values were calculated beforehand in the DFT code, with the same PAW files. A threshold shift is the vacuum step of a blank, which is the same stack with a layer of HfO₂, less this stack's.", "check_against_measurements": "This method missed its check: for six elements, differences between mean shifts were 0.32 V off, where 0.25 was allowed and predicting no change gives 0.44. That supports a large change's direction, and not its size. The other quantities are unchecked. No measured shift was compared for Mo. Measured with Sr alone, in other stacks: the most negative of five caps of unknown dose (Kirsch et al., Applied Physics Letters, 2008), whose shifts were 0.25 to 0.6 V in size (Sivasubramani et al., VLSI Symposium 2007).", "limits": "There is no silicon channel, gate metal or fixed charge, and the layer was put at the interface by hand. The potentials have no explicit long-range electrostatics. PET-MAD's energies favour large dipoles more than r²SCAN's do, so it probably exaggerates differences between layers. The slab's free faces can set its gap. The melt's height is fixed by an assumed volume for each oxide, which the added thickness mostly repeats.", "note": "This is one small glass. Its step scatters from glass to glass by 0.6 to 1.2 V, depending on the layer, so only the mean of many is a prediction. A state's shares are as the DFT code divides it among the atoms, and another division would give other shares.", "zero_of_the_shifts": "The blank only adds HfO₂ to HfO₂, which should shift nothing, yet its vacuum step lies 0.26 ± 0.05 V from that of the stack with no layer, for an unknown cause. So the zero of these shifts is unsure by about that much, and those from the blank were mostly more negative than the measured ones.", "threshold_shift_of_all_cells_V": {"mean": -0.851, "standard_error": 0.081, "cells": 127, "mean_from_the_stack_with_no_layer": -0.588}, "r2SCAN": {"vacuum_step_hafnia_less_silica_eV": -0.027, "slab_gap_eV": 2.196, "highest_filled_state_shares": {"O": 0.93, "Si": 0.0, "Hf": 0.04, "Sr": 0.03, "Mo": 0.0}, "lowest_empty_state_shares": {"O": 0.38, "Si": 0.01, "Hf": 0.03, "Sr": 0.01, "Mo": 0.57}, "threshold_shift_V": -1.827, "largest_force_left_eV_per_angstrom": 0.113, "dopants": {"Mo": {"effective_coordination_number": 4.4, "oxygen_bond_angstrom": 1.818, "share_of_its_oxygens_on_Si": 0.1, "share_of_its_oxygens_on_Hf": 0.5}, "Sr": {"effective_coordination_number": 5.6, "oxygen_bond_angstrom": 2.54, "share_of_its_oxygens_on_Si": 0.56, "share_of_its_oxygens_on_Hf": 0.28}}, "Si_O_Si_bridges": 44, "oxygens_on_one_Si": 8, "O_O_bonds": 0}, "structure_from_the_learned_potentials": {"cell_angstrom": [10.5, 10.5, 29.0], "elements": "O O O O O O O O O O Si O O Si O Si O Si Si Si O O Si O Si Si O O O O O O O O O Si Si Si Si O O O O Si Si Si Si O O O O O O Si O Si Si Si O Si Si O O O Si O O O O O O O Hf O O Hf O O O Hf Hf O Hf O Hf Hf Hf Hf O Hf O O Hf O O O Hf Hf Hf O O O O O O O O O O O O Hf Hf O Hf Hf O O O Hf O O Hf O O O O O Hf O O O O O O Hf O O Hf O O O O Hf Sr O Sr Mo Mo O Sr O O O O O O Sr O Sr O O O Sr", "tags": "00000010100110011001011100111000000101111111001101010010101110101011111111121122221111221121212211222221111222121122121111112121212212212211222211111111111111111111", "positions_angstrom": [[5.554, 1.892, 5.98], [6.562, 4.452, 5.472], [10.26, 9.547, 7.418], [0.335, 1.472, 8.536], [4.855, 10.169, 7.345], [3.696, 0.195, 5.004], [9.86, 4.022, 14.124], [0.95, 10.071, 5.091], [5.693, 9.32, 12.065], [6.982, 8.707, 7.446], [5.445, 3.518, 6.274], [6.133, 7.113, 13.44], [6.043, 1.478, 9.607], [2.313, 3.588, 5.908], [0.058, 5.784, 7.683], [3.545, 7.302, 9.567], [10.238, 6.987, 10.302], [0.138, 5.9, 6.069], [1.889, 1.726, 8.14], [6.0, 5.592, 13.863], [4.656, 7.613, 8.25], [2.08, 6.715, 9.075], [4.185, 9.72, 11.794], [8.178, 3.78, 9.181], [2.177, 0.62, 5.464], [10.296, 10.442, 8.746], [8.616, 4.219, 11.673], [3.365, 9.52, 13.164], [9.763, 2.178, 10.76], [8.821, 9.131, 5.387], [3.919, 3.954, 5.817], [5.776, 3.847, 7.864], [0.394, 7.495, 5.719], [2.238, 0.575, 7.073], [6.264, 9.827, 5.204], [7.228, 0.333, 9.708], [7.304, 8.705, 5.832], [4.479, 1.807, 10.117], [0.563, 5.993, 9.238], [8.605, 9.096, 13.784], [8.547, 0.322, 8.744], [6.325, 5.341, 10.05], [3.54, 8.62, 10.559], [5.026, 4.855, 10.953], [7.601, 5.665, 5.914], [6.919, 4.729, 8.668], [9.603, 0.669, 11.272], [4.103, 0.769, 11.284], [7.612, 5.646, 7.537], [4.032, 6.086, 10.556], [9.173, 5.46, 5.468], [10.126, 0.471, 12.77], [2.057, 3.175, 7.456], [10.387, 9.056, 5.875], [0.003, 10.116, 10.307], [5.102, 0.3, 5.86], [8.866, 4.794, 13.172], [5.566, 8.991, 8.21], [1.445, 6.036, 12.102], [10.15, 9.487, 13.624], [9.339, 3.688, 10.326], [7.103, 7.134, 5.378], [7.43, 4.854, 13.963], [1.957, 2.213, 5.042], [0.161, 6.902, 11.954], [1.336, 4.87, 5.558], [6.263, 9.481, 9.594], [9.319, 6.352, 12.775], [4.549, 3.375, 10.562], [0.194, 4.5, 9.861], [3.147, 1.668, 9.175], [8.011, 0.214, 11.168], [4.756, 2.882, 18.654], [3.062, 1.416, 18.283], [8.355, 6.875, 20.383], [1.321, 7.169, 22.464], [8.335, 9.599, 20.195], [6.77, 1.408, 14.493], [8.321, 5.803, 23.939], [10.071, 4.504, 23.568], [4.823, 1.92, 22.466], [4.823, 5.8, 23.936], [10.065, 5.396, 19.832], [8.242, 1.633, 20.289], [1.315, 2.763, 18.41], [8.326, 8.112, 18.81], [6.569, 9.753, 23.566], [6.574, 4.507, 23.566], [9.936, 6.757, 18.313], [6.572, 0.222, 19.884], [6.57, 8.28, 22.174], [1.311, 4.339, 19.989], [1.32, 1.918, 22.468], [1.459, 6.876, 20.118], [1.32, 8.609, 23.989], [8.319, 0.551, 23.943], [4.974, 8.14, 18.723], [10.097, 0.217, 19.868], [10.069, 9.754, 23.566], [3.072, 3.03, 22.182], [10.071, 3.03, 22.18], [8.318, 8.61, 23.986], [4.824, 3.36, 23.993], [0.338, 8.408, 12.57], [1.339, 1.577, 20.298], [4.783, 6.915, 20.32], [4.78, 4.341, 20.162], [4.818, 0.551, 23.938], [10.071, 8.28, 22.176], [3.071, 8.281, 22.176], [6.426, 1.46, 18.3], [8.32, 7.168, 22.461], [3.084, 5.389, 19.818], [9.981, 4.06, 18.222], [4.82, 7.169, 22.462], [3.072, 4.504, 23.568], [10.029, 1.526, 18.39], [1.322, 5.799, 23.937], [1.831, 6.938, 16.942], [6.58, 5.414, 19.862], [1.309, 9.568, 20.012], [5.015, 2.817, 16.421], [1.164, 8.095, 18.523], [3.1, 9.017, 18.256], [8.322, 3.361, 23.993], [4.827, 9.61, 20.117], [10.068, 5.751, 21.981], [5.369, 0.066, 16.26], [8.321, 1.918, 22.468], [4.803, 1.641, 20.313], [1.32, 3.358, 23.996], [3.063, 0.502, 21.982], [8.009, 2.319, 16.602], [3.071, 5.753, 21.982], [10.067, 0.502, 21.983], [3.033, 0.169, 19.848], [4.82, 8.608, 23.99], [6.568, 0.502, 21.982], [8.324, 2.845, 18.616], [6.65, 9.274, 18.345], [1.318, 0.55, 23.94], [6.573, 5.752, 21.979], [6.574, 3.031, 22.179], [3.069, 9.756, 23.567], [2.821, 10.261, 15.622], [10.002, 9.264, 18.269], [7.595, 8.029, 11.666], [3.541, 6.335, 16.158], [6.286, 1.628, 16.159], [5.168, 4.91, 12.568], [3.301, 7.046, 12.968], [3.937, 7.921, 15.517], [5.108, 5.538, 15.245], [0.517, 9.904, 14.906], [4.036, 6.336, 17.974], [6.538, 3.964, 18.426], [2.523, 5.479, 15.02], [6.285, 9.339, 14.374], [8.338, 4.352, 20.12], [0.296, 5.086, 16.084], [3.064, 4.004, 18.273], [6.684, 6.825, 18.414], [1.132, 2.772, 16.466], [9.901, 1.762, 15.159]]}, "structure_after_r2SCAN": {"cell_angstrom": [10.5, 10.5, 29.0], "elements": "O O O O O O O O O O Si O O Si O Si O Si Si Si O O Si O Si Si O O O O O O O O O Si Si Si Si O O O O Si Si Si Si O O O O O O Si O Si Si Si O Si Si O O O Si O O O O O O O Hf O O Hf O O O Hf Hf O Hf O Hf Hf Hf Hf O Hf O O Hf O O O Hf Hf Hf O O O O O O O O O O O O Hf Hf O Hf Hf O O O Hf O O Hf O O O O O Hf O O O O O O Hf O O Hf O O O O Hf Sr O Sr Mo Mo O Sr O O O O O O Sr O Sr O O O Sr", "tags": "00000010100110011001011100111000000101111111001101010010101110101011111111121122221111221121212211222221111222121122121111112121212212212211222211111111111111111111", "positions_angstrom": [[5.554, 1.892, 5.98], [6.562, 4.452, 5.472], [10.26, 9.547, 7.418], [0.335, 1.472, 8.536], [4.855, 10.169, 7.345], [3.696, 0.195, 5.004], [9.91, 3.848, 13.955], [0.95, 10.071, 5.091], [5.623, 9.162, 12.015], [6.982, 8.707, 7.446], [5.445, 3.518, 6.274], [6.214, 6.966, 13.299], [6.058, 1.486, 9.548], [2.313, 3.588, 5.908], [0.058, 5.784, 7.683], [3.532, 7.298, 9.54], [10.193, 6.926, 10.263], [0.138, 5.9, 6.069], [1.889, 1.726, 8.14], [6.05, 5.466, 13.774], [4.656, 7.613, 8.25], [2.08, 6.68, 9.051], [4.157, 9.709, 11.75], [8.174, 3.745, 9.124], [2.177, 0.62, 5.464], [10.296, 10.442, 8.746], [8.585, 4.217, 11.573], [3.283, 9.536, 13.076], [9.75, 2.144, 10.755], [8.821, 9.131, 5.387], [3.919, 3.954, 5.817], [5.776, 3.847, 7.864], [0.394, 7.495, 5.719], [2.238, 0.575, 7.073], [6.264, 9.827, 5.204], [7.23, 0.336, 9.69], [7.304, 8.705, 5.832], [4.499, 1.804, 10.074], [0.571, 5.951, 9.234], [8.613, 8.966, 13.69], [8.552, 0.323, 8.73], [6.342, 5.356, 10.037], [3.489, 8.641, 10.482], [5.026, 4.842, 10.91], [7.601, 5.665, 5.914], [6.919, 4.729, 8.668], [9.586, 0.632, 11.264], [4.185, 0.765, 11.252], [7.612, 5.646, 7.537], [4.058, 6.1, 10.534], [9.173, 5.46, 5.468], [10.125, 0.376, 12.74], [2.057, 3.175, 7.456], [10.387, 9.056, 5.875], [-0.015, 10.083, 10.292], [5.102, 0.3, 5.86], [8.897, 4.692, 13.095], [5.566, 8.991, 8.21], [1.498, 5.99, 11.92], [10.158, 9.369, 13.566], [9.336, 3.644, 10.27], [7.103, 7.134, 5.378], [7.474, 4.722, 13.892], [1.957, 2.213, 5.042], [0.182, 6.825, 11.897], [1.336, 4.87, 5.558], [6.269, 9.487, 9.58], [9.395, 6.248, 12.768], [4.537, 3.385, 10.457], [0.2, 4.438, 9.808], [3.147, 1.64, 9.162], [7.991, 0.2, 11.152], [4.8, 2.635, 18.41], [3.103, 1.13, 18.004], [8.4, 6.592, 20.094], [1.368, 6.862, 22.188], [8.367, 9.316, 19.921], [6.704, 1.234, 14.22], [8.368, 5.496, 23.664], [10.118, 4.197, 23.292], [4.871, 1.613, 22.191], [4.871, 5.494, 23.66], [10.108, 5.132, 19.561], [8.296, 1.348, 20.006], [1.36, 2.508, 18.183], [8.363, 7.852, 18.535], [6.616, 9.446, 23.29], [6.621, 4.2, 23.291], [9.991, 6.506, 18.041], [6.614, -0.041, 19.601], [6.617, 7.973, 21.898], [1.343, 4.061, 19.742], [1.367, 1.611, 22.192], [1.499, 6.597, 19.848], [1.367, 8.302, 23.713], [8.366, 0.244, 23.667], [5.016, 7.888, 18.476], [10.119, -0.044, 19.583], [10.116, 9.448, 23.291], [3.119, 2.723, 21.906], [10.118, 2.723, 21.904], [8.365, 8.303, 23.71], [4.872, 3.053, 23.717], [0.369, 8.325, 12.502], [1.381, 1.297, 20.011], [4.842, 6.634, 20.053], [4.824, 4.068, 19.903], [4.865, 0.244, 23.662], [10.118, 7.973, 21.901], [3.118, 7.974, 21.9], [6.482, 1.237, 18.03], [8.368, 6.861, 22.185], [3.125, 5.116, 19.575], [10.043, 3.803, 17.94], [4.867, 6.862, 22.186], [3.119, 4.197, 23.293], [10.061, 1.268, 18.088], [1.369, 5.492, 23.661], [1.867, 6.758, 16.678], [6.62, 5.159, 19.591], [1.331, 9.302, 19.766], [5.008, 2.662, 16.176], [1.187, 7.854, 18.285], [3.135, 8.784, 18.036], [8.369, 3.054, 23.717], [4.884, 9.332, 19.865], [10.116, 5.444, 21.705], [5.356, -0.055, 16.073], [8.368, 1.611, 22.192], [4.842, 1.351, 20.032], [1.368, 3.051, 23.72], [3.111, 0.195, 21.706], [8.009, 2.151, 16.327], [3.118, 5.446, 21.706], [10.114, 0.195, 21.707], [3.077, -0.119, 19.584], [4.868, 8.302, 23.714], [6.615, 0.196, 21.706], [8.36, 2.601, 18.356], [6.686, 9.028, 18.054], [1.365, 0.243, 23.665], [6.62, 5.446, 21.703], [6.621, 2.724, 21.903], [3.117, 9.449, 23.291], [2.824, 10.339, 15.61], [10.034, 9.021, 18.003], [7.608, 7.945, 11.58], [3.582, 6.208, 15.942], [6.288, 1.485, 15.892], [5.179, 4.794, 12.511], [3.306, 7.07, 12.875], [4.014, 7.81, 15.351], [5.194, 5.418, 15.157], [0.515, 9.754, 14.854], [4.031, 6.096, 17.757], [6.574, 3.726, 18.166], [2.62, 5.379, 14.729], [6.279, 9.137, 14.313], [8.388, 4.076, 19.842], [0.43, 4.876, 15.865], [3.1, 3.735, 18.041], [6.717, 6.573, 18.142], [1.284, 2.502, 16.221], [9.963, 1.594, 15.044]]}, "run_times": ["melt and quench of 2 cells with the learned potential PET-MAD, 64 runs (164 atoms): 2,013 to 4,847 s each on 4 vCPUs (AMD EPYC, Intel Xeon).", "r²SCAN relaxation, 128 runs (164 atoms): 104 to 1,006 s each on 16 vCPUs (AMD EPYC, Intel Xeon).", "HSE06 single point, 4 runs (164 atoms): 482 to 941 s each on 16 vCPUs (AMD EPYC, Intel Xeon)."]}